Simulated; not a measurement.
{"formula": "BiZnF5", "space_group": "C2/c", "property": "Bader charges", "method": {"name": "r²SCAN, with Bader's analysis of the density", "program": "our DFT code", "known_error": "In our tests on over 100 crystals, our DFT code's and VASP's mean charges of an element differed by 0.01 e in the median, and by about 0.3 e at most, in perchlorates, where our DFT code's match a calculation with all the electrons."}, "notes": ["A Bader charge is not an oxidation state: in a salt it's usually smaller, and in an alloy it also counts how the atoms share the space.", "Our own script averages the atoms' charges, and gives any maximum of the density on a bond between two like atoms of a non-metal or metalloid to those atoms.", "The values leave out spin–orbit coupling.", "The remaining notes are on the crystal's structure and ground state.", "Without spin–orbit coupling, the gap in r²SCAN of a compound of Pb, Bi or Po can be far wider than the real one, as it is in PbTe and Bi₂Te₃.", "With spin–orbit coupling a gap in r²SCAN is usually too narrow, so it needn't be nearer the real one than the gap without."], "values": {"mean_charges_e": {"Bi": 2.29, "Zn": 1.53, "F": -0.76}, "mean_basin_volumes_Å3": {"Bi": 18.0, "Zn": 9.9, "F": 16.8}}, "structure": {"cell": {"a": 9.204, "b": 6.627, "c": 8.488, "beta": 118.14}, "sites": [["Bi", "4a", 0, 0, 0], ["Zn", "4e", 0, 0.4853, 0.25], ["F", "4e", 0, 0.1443, 0.25], ["F", "8f", 0.0384, 0.3179, 0.9395], ["F", "8f", 0.2302, 0.4362, 0.3366]], "relaxed_in": "r²SCAN", "starting_structure": "a calculated one from the Materials Project"}, "ground_state": {"method": "r²SCAN", "program": "our DFT code", "energy_above_hull_meV_per_atom": 137, "magnetic_order": "none"}, "notes_on_the_results": {"notes": ["The remaining notes are on the crystal's structure and ground state.", "Another structure of this formula, one from the Materials Project in space group C2/c too but with its atoms arranged differently, lies 76 meV per atom below the crystal."]}, "run_times": {"this_property": ["Our DFT code, r²SCAN single point with Bader charges (14 atoms, 189 k-points): 13 s on 16 vCPUs (Intel Xeon)."]}}